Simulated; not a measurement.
{"formula": "Mg5Se4S", "space_group": "Immm", "property": "band gap", "method": {"name": "HSE06, without phonons or spin–orbit coupling, but for the values that name the coupling", "program": "dft", "known_error": "In our tests on 150 semiconductors to which it gave 1 to 4 eV, HSE06 missed the measured gap by 0.3 eV on average, and was up to about 1 eV too narrow in ionic ones."}, "notes": ["Coordinates of k are in the reciprocal axes of the conventional cell."], "values": {"band_gap_eV": 2.69, "gap_type": "direct", "valence_top_at": "zone-boundary point k = (0, 0, 1)", "conduction_bottom_at": "zone-boundary point k = (0, 0, 1)", "least_direct_gap_eV": 2.69, "band_gap_with_spin_orbit_eV": 2.64}, "structure": {"cell": {"a": 3.83, "b": 5.422, "c": 19.17}, "sites": [["Mg", "2a", 0, 0, 0], ["Mg", "4i", 0, 0, 0.2015], ["Mg", "4i", 0, 0, 0.4055], ["Se", "4j", 0.5, 0, 0.0991], ["Se", "4j", 0.5, 0, 0.302], ["S", "2d", 0.5, 0, 0.5]], "relaxed_in": "r²SCAN", "starting_structure": "a calculated one from the Alexandria database"}, "ground_state": {"method": "r²SCAN", "program": "dft", "energy_above_hull_meV_per_atom": 17, "band_gap_eV": 2.5, "magnetic_order": "none"}, "notes_on_the_results": {"notes": ["The conduction bands are as low at the zone-boundary point k = (0.5, 0, 0.5), to within 0.01 eV.", "The gap with spin–orbit coupling is HSE06's, less the 0.05 eV that the coupling takes from the gap in r²SCAN on this structure.", "In r²SCAN the coupling makes the gap indirect."]}, "run_times": {"this_property": ["HSE06 single point with band energies (10 atoms, 64 k-points, bands at 1 k-point): 48 s on 16 vCPUs (Intel Xeon).", "r²SCAN+SOC single point with band energies (10 atoms, 48 k-points, with a search for the band edges): 57 s on 16 vCPUs (AMD EPYC).", "Together these used 28 vCPU-minutes.", "Of these, the runs added for a study of the band edges with spin–orbit coupling used 15 vCPU-minutes."]}}